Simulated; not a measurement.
{"formula": "Zn2FeV3O8", "space_group": "R-3m", "property": "electric field gradients and quadrupole couplings", "method": {"name": "r²SCAN+U (U = 2.5 eV on Fe and 1 eV on V)", "program": "dft", "known_error": "In our tests on 74 crystals, none a known magnet or with a U, 83 quadrupole couplings lay typically 10% from the measured ones, but small ones can be far off, and in four salts with nearly degenerate d orbitals Fe's Mössbauer splittings were mostly 1.6 to 3 times too large."}, "notes": ["The gradients are for atoms at rest. Vzz is the tensor's principal value of largest size. A coupling is the size of eQVzz/h, for the isotope's tabulated quadrupole moment Q (Stone, IAEA, INDC(NDS)-0833, 2021). A site's number counts its element's sites in the structure's order.", "The gradients are those of the magnetic state, whose order, uneven filling of the orbitals or slight distortion can give a site a gradient or an asymmetry that the structure's symmetry forbids. Where it makes a site's atoms differ, the largest is given. An NQR line leaves out the hyperfine field of that order, which would split it.", "The remaining notes are on the crystal's structure and ground state.", "In our tests on oxides, the gap in r²SCAN with a U missed measured ones by 0.5 eV on average, and was about as often too wide as too narrow.", "r²SCAN+U can choose the wrong magnetic order, or give one to a crystal that really has none."], "caution": "The crystal's structure or ground state is in some doubt; see the notes after the results.", "values": {"sites": {"Zn": {"Vzz_1e21_V_per_m2": 1.21, "asymmetry": 0.0, "isotope": "67Zn", "quadrupole_coupling_size_MHz": 3.56, "highest_NQR_line_MHz": 1.07}, "Fe": {"Vzz_1e21_V_per_m2": 0.036, "asymmetry": 0.0}, "V": {"Vzz_1e21_V_per_m2": -8.14, "asymmetry": 0.21, "Vzz_axis": "at 82° to its shortest bond (to O)", "isotope": "51V", "quadrupole_coupling_size_MHz": 10.2, "highest_NQR_line_MHz": 2.18}, "O1": {"Vzz_1e21_V_per_m2": 0.8, "asymmetry": 0.0, "isotope": "17O", "quadrupole_coupling_size_MHz": 0.495, "highest_NQR_line_MHz": 0.149}, "O2": {"Vzz_1e21_V_per_m2": 2.86, "asymmetry": 0.23, "isotope": "17O", "quadrupole_coupling_size_MHz": 1.77, "highest_NQR_line_MHz": 0.526}}}, "structure": {"cell": {"a": 5.951, "c": 14.595}, "sites": [["Zn", "6c", 0, 0, 0.3758], ["Fe", "3a", 0, 0, 0], ["V", "9d", 0.5, 0, 0.5], ["O", "6c", 0, 0, 0.2387], ["O", "18h", 0.1539, 0.8461, 0.0867]], "relaxed_in": "r²SCAN+U (U = 2.5 eV on Fe and 1 eV on V)", "starting_structure": "a guess, made by putting other elements into another crystal's structure, and relaxing or resizing it with learned potentials"}, "ground_state": {"method": "r²SCAN+U", "program": "dft", "energy_above_hull_meV_per_atom": 1, "magnetic_order": "ferrimagnetic"}, "notes_on_the_results": {"notes": ["By Löwdin's projections, V's d orbitals hold 3.28 electrons, and dxy + dx²−y² − (dxz + dyz)/2 − dz² is −0.51, with z along the axis of Vzz. These counts move charge from anions to cations, so they compare only between sites with like neighbours, and to about 0.03 electron. A positive imbalance makes Vzz more positive, but uneven p orbitals, which aren't counted, often outweigh it.", "The remaining notes are on the crystal's structure and ground state.", "The electrons with a U may settle in several states, and this is the lowest that a search found in this cell."]}, "run_times": {"this_property": ["r²SCAN+U single point with electric field gradients (14 atoms, 320 k-points, spin-polarised): 46 s on 4 vCPUs (AMD EPYC).", "r²SCAN+U single point (14 atoms, 320 k-points, spin-polarised): 54 s on 4 vCPUs (AMD EPYC).", "Together these used 6.7 vCPU-minutes."]}}